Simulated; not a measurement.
{"formula": "KNpCl6", "space_group": "R-3", "property": "Mössbauer parameters", "of": {"nucleus": "237Np"}, "method": {"name": "r²SCAN+rVV10", "program": "dft", "known_error": "In our tests its isomer shifts missed 6 measured ones by 6 mm/s on average, of a range of 92."}, "notes": ["The parameters are for atoms at rest. They are calculated with harder PAW data than usual. Velocities are for the γ ray of 59.54 keV. The coupling is eQVzz, for the ground level's tabulated quadrupole moment Q of +3886 mb (Stone, IAEA, INDC(NDS)-0833, 2021).", "The isomer shift is against NpAl₂, from the density at the nucleus by a straight line that is fitted to the measured shifts of 6 sites. So few sites, of which only one is in a metal, make the known error itself unsure. The one of Np(VI) was missed by 16 mm/s when it was left out of the fit. We haven't compared this nucleus's calculated couplings with measured ones.", "Spin–orbit coupling is left out, which can move the gradients at and beside Np. In our tests it moved some heavy elements' by next to nothing, and Bi's in Bi₂Se₃ by over half.", "The gradients are those of the magnetic state, whose order, uneven filling of the orbitals or slight distortion can give a site a gradient or an asymmetry that the structure's symmetry forbids.", "The remaining notes are on the crystal's structure and ground state.", "A partly filled 5f shell has several states in r²SCAN, and a calculation can end in one that is up to 0.1 eV per atom above the lowest, with another gap and another ranking of the magnetic orders.", "The ground state's moments on neptunium are the spins alone, without the orbital moments that spin–orbit coupling brings. The real moments on neptunium, and their order, may be quite different, or they may vanish.", "r²SCAN puts the filled 5f levels of neptunium too high and the empty ones too low, so the real gap may be much wider than r²SCAN's, as it was by 1.5 to 2 eV in our tests of three dioxides.", "With spin–orbit coupling a gap in r²SCAN+rVV10 is usually too narrow, so it needn't be nearer the real one than the gap without.", "r²SCAN+rVV10 can choose the wrong magnetic order, or give one to a crystal that really has none."], "caution": "The crystal's structure or ground state is in some doubt; see the notes after the results.", "values": {"sites": {"Np": {"isomer_shift_mm_per_s": -27, "quadrupole_coupling_mm_per_s": null}}}, "structure": {"cell": {"a": 9.496, "c": 8.677}, "sites": [["K", "3a", 0, 0, 0], ["Np", "3b", 0, 0, 0.5], ["Cl", "18f", 0.0586, 0.2366, 0.6719]], "relaxed_in": "r²SCAN+rVV10", "starting_structure": "a calculated one, made by putting other elements into a structure from the Materials Project or the Crystallography Open Database and relaxing it with the learned potential PET-OMat"}, "ground_state": {"method": "r²SCAN+rVV10", "program": "dft", "energy_above_hull_meV_per_atom": 9, "magnetic_order": "antiferromagnetic", "kind_of_order_is_decided_in_this_method": false}, "notes_on_the_results": {"notes": ["At Np the calculation gives a quadrupole coupling eQVzz of −9.96 mm/s, from Vzz = −5.09 at 45° to its shortest bond (to Cl) and η = 0.94, with Vzz in 10²¹ V/m².", "No quadrupole coupling is given as a value, since the f shell may be partly filled, and this calculation can't be relied on for which of its orbitals are filled.", "No hyperfine field is given, since at Np it usually comes mostly from the 5f electrons' orbital moment, which needs spin–orbit coupling.", "The remaining notes are on the crystal's structure and ground state.", "The crystal's strongest bonds, judged by their lengths, formed chains before its relaxation, and now form a three-dimensional network.", "The magnetic order is undecided, since the lowest states are too close to rank with confidence.", "The gap depends on the order: in r²SCAN+rVV10 and on the same k-points, another state, with a net moment of 2.0 μB per formula unit, has a gap that is 0.16 eV narrower.", "In its magnetic order, a distortion strains the crystal by up to 1.0% and shifts atoms by up to 0.04 Å, which is averaged out in the structure that is given."]}, "run_times": {"this_property": ["r²SCAN+rVV10 single point with electric field gradients (16 atoms, 108 k-points, spin-polarised, 800 eV cutoff): 7.5 min on 16 vCPUs (Intel Xeon)."]}}